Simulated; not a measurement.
{"formula": "FeNi9Sn2", "space_group": "P4/mmm", "property": "orbital make-up of the electronic states", "method": {"name": "r²SCAN, with Löwdin's projections of the states", "program": "our DFT code", "known_error": "In our tests on 61 crystals, our DFT code and VASP agreed within 0.05 eV on a centre and 1 point on a share nine times in ten, but another choice of orbitals often changes a share by 10 to 60% of itself, and typically moves a centre by 0.1 eV, or by 0.3 for an early metal's d and 0.7 for a metal's p."}, "notes": ["Our DFT code projects the states on free atoms' orbitals, made orthogonal by Löwdin's method, and our own script averages over energy, so counts and shares are approximate.", "A shell's centre is the mean energy of the middle 80% of its filled states, over all its element's atoms, and its marks are the means around their 10% and 90% points. Its count includes its share of the bonds, so a formally empty shell has one too.", "Energies are from the Fermi level, and states are counted down to −12 eV, or −17 for Sn 5s and Sn 5p. A shell may have gaps between its marks, so its centre is a mean and needn't be a level. Weight in a distant band can pull a mark far out, and the centre too.", "Densities of states are of both spins, and are converged to about 5%, except beside narrow peaks and in dips. Those at the Fermi level are averaged over about 0.1 eV, so beside a steep edge they take in its tail.", "The rest of the states lies in shells that aren't named, such as most elements' outer s, or in no orbital, as between the atoms. Most metals' empty p shells aren't projected on, so their neighbours' counts and shares take in part of that weight.", "These states are calculated without spin–orbit coupling, which would split Sn 5p.", "The remaining notes are on the crystal's structure and ground state.", "r²SCAN puts the magnetic metals Cr, Fe and Co too low in energy beside many of their compounds, so one that has been made can seem unstable, most of all where that element is among its competing phases.", "r²SCAN can give a metal moments that are too large, or that the real one lacks, and can choose the wrong order."], "caution": "The crystal's structure or ground state is in some doubt; see the notes after the results.", "structure": {"cell": {"a": 3.65, "c": 10.812}, "sites": [["Fe", "1a", 0, 0, 0], ["Ni", "1c", 0.5, 0.5, 0], ["Ni", "2e", 0, 0.5, 0.5], ["Ni", "2h", 0.5, 0.5, 0.3285], ["Ni", "4i", 0, 0.5, 0.1524], ["Sn", "2g", 0, 0, 0.3274]], "relaxed_in": "r²SCAN", "starting_structure": "a calculated one from the Alexandria database"}, "values": {"filled_shells": {"Fe 3d": {"electrons_per_atom": 6.5, "centre_eV": -3.73, "lower_mark_eV": -5.3, "upper_mark_eV": -1.3}, "Ni 3d": {"electrons_per_atom": 8.9, "centre_eV": -2.02, "lower_mark_eV": -3.8, "upper_mark_eV": -0.7}, "Sn 5s": {"electrons_per_atom": 1.5, "centre_eV": -8.64, "lower_mark_eV": -10.8, "upper_mark_eV": -3.1}, "Sn 5p": {"electrons_per_atom": 3.0, "centre_eV": -4.61, "lower_mark_eV": -7.3, "upper_mark_eV": -1.9}}, "states_at_the_fermi_level_per_eV_per_atom": 0.43, "mean_states_per_eV_per_atom_in_ranges_from_the_fermi_level": {"−1.5 to 0 eV": 1.87, "−0.3 to 0 eV": 0.63, "0 to 0.3 eV": 0.42, "0 to 1.5 eV": 0.6}, "shares_at_the_fermi_level_percent": {"Ni 3d": 84, "Sn 5p": 6, "Fe 3d": 2, "Sn 5s": 1, "the rest": 7}, "states_at_the_fermi_level_per_eV_per_atom_of_its_element": {"Fe 3d": 0.11, "Ni 3d": 0.48, "Sn 5s": 0.033, "Sn 5p": 0.15}}, "ground_state": {"method": "r²SCAN", "program": "our DFT code", "energy_above_hull_meV_per_atom": 19, "magnetic_order": "ferromagnetic", "kind_of_order_is_decided_in_this_method": false}, "notes_on_the_results": {"notes": ["Within 1.5 eV of the Fermi level the density of states, per eV and atom and averaged over about 0.1 eV, is highest (3.26) at −1.30 eV. It stays above half of that from −2.73 to −0.68 eV, which reaches beyond those 1.5 eV. Within 1.5 eV of the Fermi level it is lowest (0.36) at +0.10 eV.", "The remaining notes are on the crystal's structure and ground state.", "The magnetic order is undecided, since the lowest states are too close to rank with confidence."]}, "run_times": {"this_property": ["Our DFT code, r²SCAN single point with density of states (12 atoms, 400 k-points, 1,944-point k-mesh for the density of states, spin-polarised): 58 s on 16 vCPUs (AMD EPYC)."]}}